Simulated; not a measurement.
{"formula": "YPSe2S2", "space_group": "P-1", "property": "one free layer's structure and bands, and the energy to peel it off the crystal", "method": {"name": "r²SCAN+rVV10, with HSE06 for the gap that is marked so", "program": "dft", "known_error": "In our tests its exfoliation energies lay within the wide scatter of measurements for three crystals and 35% under the one measurement for a fourth, the gaps of 11 monolayers were on average a fifth narrower than tunnelling spectra give on a substrate (which itself narrows them), and the ionisation energies of three dichalcogenides were within 0.15 eV of the usual values on a substrate, so that with the narrow gaps their affinities came out 0.4 to 0.6 eV too large, while wide-gap BN's ionisation energy was 1.5 eV too small. Those tests were all without HSE06."}, "notes": ["Here k is in the reciprocal vectors of the layer's cell.", "The layer's values leave out spin–orbit coupling.", "The shortest contact between the crystal's layers is Se–Se.", "The layer was relaxed with about 14 Å of vacuum between its images, keeping its symmetry, and wasn't tested for distortions or unstable vibrations. Its cell is converged to about 0.3% by its stress, with any steps made between relaxations in fixed cells.", "The space group and the ground state are the bulk crystal's, as are the sizes of the errors in the later notes, though their warnings about the method hold for the layer too.", "The remaining notes are on the crystal's structure and ground state.", "The gap in r²SCAN+rVV10 is typically 20 to 30% too narrow, by our tests."], "caution": "Some of these results are doubtful; see the notes after them.", "structure": {"free_layer": {"layer_group_in_its_standard_setting": "p-1", "cell": {"a": 6.525, "b": 6.814, "gamma": 97.91}, "columns": ["element", "x", "y", "height_Å"], "atoms": [["Y", 0.2115, 0.7941, -0.443], ["Y", 0.7885, 0.2059, 0.443], ["P", 0.6939, 0.7522, -1.443], ["P", 0.3061, 0.2478, 1.443], ["Se", 0.9252, 0.0111, -1.949], ["Se", 0.8828, 0.5078, -1.69], ["Se", 0.1172, 0.4922, 1.69], ["Se", 0.0748, 0.9889, 1.949], ["S", 0.4411, 0.7216, -2.601], ["S", 0.3885, 0.2157, -0.533], ["S", 0.6115, 0.7843, 0.533], ["S", 0.5589, 0.2784, 2.601]], "relaxed_in": "r²SCAN+rVV10"}, "bulk_crystal": {"cell": {"a": 6.588, "b": 6.807, "c": 7.045, "alpha": 83.43, "beta": 87.92, "gamma": 81.14}, "sites": [["Y", "2i", 0.2125, 0.1965, 0.0688], ["P", "2i", 0.311, 0.7741, 0.7986], ["Se", "2i", 0.0827, 0.047, 0.7298], ["Se", "2i", 0.1228, 0.5377, 0.7613], ["S", "2i", 0.3917, 0.7741, 0.0797], ["S", "2i", 0.4368, 0.2481, 0.3703]], "relaxed_in": "r²SCAN+rVV10", "starting_structure": "a calculated one from the Open Quantum Materials Database"}}, "values": {"exfoliation_energy_meV_per_Å2": 13.5, "exfoliation_energy_meV_per_atom": 50, "layer_band_gap_eV": 2.01, "layer_gap_is_direct": null, "layer_least_direct_gap_eV": 2.09, "layer_least_direct_gap_at": "Γ", "layer_band_gap_hse06_eV": 2.62, "layer_ionisation_energy_eV": 6.47, "layer_electron_affinity_eV": 4.46, "layer_magnetic_order": "none", "layer_thickness_between_outermost_nuclei_Å": 5.2, "layer_strain_when_freed_percent": {"least": -1.3, "greatest": 0.7}, "layer_spacing_in_the_crystal_Å": 7.0, "shortest_contact_between_layers_Å": 3.61}, "ground_state": {"method": "r²SCAN+rVV10", "program": "dft", "energy_above_hull_meV_per_atom": 22, "magnetic_order": "none"}, "notes_on_the_results": {"notes": ["The layer's gap comes out indirect, with its valence top at k = (0.5, 0) and its conduction bottom at Γ, but by under 0.1 eV, too little for the method to settle.", "In HSE06, by the DFT code, at the same positions and without spin–orbit coupling, the layer's gap is 2.62 eV, direct or nearly so. The crystal's gap in HSE06 is 2.46 eV.", "The remaining notes are on the crystal's structure and ground state.", "Another structure of this formula, one from OQMD in space group P-1 too but with its atoms arranged differently, lies 17 meV per atom below the crystal."]}, "run_times": {"this_property": ["r²SCAN+rVV10 single point, 7 runs (12 atoms, 4×4×4 k-mesh): 6 to 9 s each on 16 vCPUs (AMD EPYC), summing to 51 s.", "r²SCAN+rVV10 single point, 2 runs (12 atoms, 16 k-points, cell with vacuum): 13 to 18 s each on 4 vCPUs (AMD EPYC).", "r²SCAN+rVV10 relaxation in a fixed cell, 5 runs (12 atoms, 16 k-points, cell with vacuum): from 10 s (5 steps) to 16 s (7 steps) on 16 vCPUs (AMD EPYC), summing to 63 s.", "r²SCAN+rVV10 single point with band energies, 2 runs (12 atoms, 16 k-points, cell with vacuum): 13 s (bands at 32 k-points) and 16 s (bands at 54 k-points) on 16 vCPUs (AMD EPYC).", "HSE06 single point with band energies (12 atoms, 9 k-points, bands at 1 k-point, cell with vacuum): 14 s on 32 vCPUs (AMD EPYC).", "HSE06 single point with band energies (12 atoms, 36 k-points, bands at 2 k-points): 21 s on 16 vCPUs (AMD EPYC).", "Together these used 53 vCPU-minutes."]}}